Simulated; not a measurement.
{"formula": "CuFeS2", "space_group": "I-42d", "property": "relaxed structure and ground state", "method": {"name": "PBE", "program": "VASP 6.6.1", "in_general": "The crystal is relaxed with density functional theory in VASP, a plane-wave PAW code, using PBE, a GGA functional, with spin. DFT starts from a learned potential's guess (PET-MAD or PET-OMat) where that lies near the starting structure, and from the starting structure too where the guess goes far. A few collinear magnetic orders are tried wherever a moment survives, and the relaxation keeps the starting symmetry unless such an order lowers it. All this is at 0 K, for perfectly ordered crystals, without zero-point energy, spin–orbit coupling, a Hubbard U or long-range dispersion forces. VASP gives the energies, forces and stresses, and our own optimiser moves the atoms and the cell, with the stress corrected for the finite cutoff.", "caveats": ["The ground state's runs didn't search the filling of the open d or f shell, so a state of lower energy, perhaps with a gap, may have been missed."]}, "structure": {"cell": {"a": 5.266, "c": 10.375}, "sites": [["Cu", "4a", 0, 0, 0], ["Fe", "4b", 0, 0, 0.5], ["S", "8d", 0.26, 0.25, 0.125]], "relaxed_in": "PBE", "starting_structure": "a measured one from the Crystallography Open Database", "before_relaxation": {"space_group": "I-42d", "cell": {"a": 5.289, "c": 10.422}, "sites": [["Cu", "4a", 0, 0, 0], ["Fe", "4b", 0, 0, 0.5], ["S", "8d", 0.2574, 0.25, 0.125]]}}, "values": {"volume_Å3_per_atom": 17.98, "density_g_per_cm3": 4.24, "formation_energy_eV_per_atom": -0.371, "band_gap_eV": 0.0, "magnetic_order": "antiferromagnetic", "net_spin_moment_μB_per_formula_unit": 0.0, "largest_atomic_spin_moment_μB": 2.95}, "measured": ["Measured at an unlisted temperature: a = 5.289 Å and c = 10.422 Å (Elliot, Acta Crystallographica B, 2010; COD 2104742). The relaxed volume is 1.3% smaller. In the measured cell, the relaxed fractional coordinates put every atom within 0.02 Å of its measured place."], "notes_on_the_results": {"notes": ["Relaxed CuFeS₂: space group I-42d, 8 atoms in the primitive cell, 17.98 Å³ per atom, 4.24 g/cm³", "Neighbours: Cu has 4 S at 2.30 Å [CuS₄ tetrahedron]. Fe has 4 S at 2.24 Å [FeS₄ tetrahedron]. S has 2 Fe at 2.24 Å and 2 Cu at 2.30 Å. The shortest Cu–Cu distance is 3.70 Å, Cu–Fe 3.70 Å and Fe–Fe 3.70 Å.", "Formation energy: −0.371 eV per atom, from fcc Cu (space group Fm-3m), ferromagnetic bcc Fe (space group Im-3m) and orthorhombic S₈ (space group Fddd).", "Magnetism: undecided, since the states that were compared may fill their orbitals differently. The results here are for the one that ends lowest, which is antiferromagnetic, with no net moment. Spins are opposed in all of the Fe–Fe pairs at 3.70 Å and in none at 5.27 Å. The spins form alternating (001) layers, 2.6 Å apart. The moments within atomic spheres, whose radii are about 0.4 of each atom's shortest bond and so grow with it, are Fe ±2.95 μB.", "This is the lowest state found from 23 collinear starts. On one structure close to the final one, rougher runs with fewer k-points give the states these energies in meV per Fe, by the share of Fe–Fe pairs that are opposed: this order (all at 3.70 Å and none at 5.27 Å), −403; 3/4 at 3.70 Å and half at 5.27 Å, −325; half at 3.70 Å and all at 5.27 Å, −199; half at 3.70 Å and none at 5.27 Å, −194; parallel, 0. With each relaxed and with the full k-points, this state lies 408 meV per Fe below parallel spins. The list leaves out further states, from −89 up.", "The starting symmetry leaves electrons in a partly filled degenerate level, so strains that split it were tried too, and led to this state. Parallel spins weren't found with it split alike, so the difference between the two isn't a coupling of spins alone, and isn't counted as one.", "Band gap (PBE): none, or under 0.05 eV, as the valence and conduction bands touch or nearly do. The density of states at the Fermi level, averaged over about 0.1 eV, is 0.12 per eV per atom."]}, "run_times": {"this_calculation": ["VASP, PBE single point, 21 runs (8 atoms): from 26 s (200 k-points, light settings) to 8.6 min (32 k-points, spin-polarised, light settings) on 16 vCPUs, summing to 36 min.", "VASP, PBE single point, 11 runs (16 atoms, spin-polarised, light settings): from 88 s to 3.6 min (both of those: 108 k-points) on 32 vCPUs, summing to 29 min.", "The learned potential PET-OMat, finite-difference Hessian to precondition DFT's relaxation, 8 runs: from 7 s to 10 s (both of those: 8 atoms) on 4 vCPUs, summing to 71 s.", "VASP, PBE relaxation, 6 runs (8 atoms, spin-polarised): from 2.9 min (128 k-points, 4 steps) to 8.1 min (144 k-points, 5 steps) on 16 vCPUs, summing to 28 min.", "VASP, PBE relaxation, 2 runs (16 atoms, spin-polarised): 16 min (100 k-points, 7 steps) and 17 min (60 k-points, 6 steps) on 32 vCPUs (AMD EPYC).", "VASP, PBE single point with band energies (8 atoms, 400 k-points, bands at 1,086 k-points, spin-polarised): 16 min on 16 vCPUs (Intel Xeon).", "Together these used 54 vCPU-hours."]}}